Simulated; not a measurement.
{"formula": "Tl2Mo9S11", "space_group": "R-3", "property": "band gap", "method": {"name": "HSE06, without phonons or spin–orbit coupling", "program": "dft", "known_error": "In our tests HSE06 left no gap in two magnets that are measured to have one of about 1 eV or more."}, "notes": ["The calculation keeps the crystal's symmetry, so it could miss a gap that needs orbitals or charges to order, or atoms to pair.", "Spin–orbit coupling, which is left out, can open a gap in a partly filled 4d or 5d shell.", "An atomic sphere holds only a third to three quarters of a 4d or 5d ion's spin."], "caution": "The crystal's structure or ground state is in some doubt; see the notes after the results.", "values": {"band_gap_eV": 0.0, "sizes_of_the_largest_moments_within_atomic_spheres_μB": {"Mo": 0.23}}, "structure": {"cell": {"a": 9.408, "c": 35.406}, "sites": [["Tl", "6c", 0, 0, 0.1673], ["Tl", "6c", 0, 0, 0.2697], ["Mo", "18f", 0.0095, 0.8414, 0.4693], ["Mo", "18f", 0.0128, 0.8462, 0.5949], ["Mo", "18f", 0.0117, 0.8423, 0.032], ["S", "6c", 0, 0, 0.0844], ["S", "6c", 0, 0, 0.3527], ["S", "18f", 0.019, 0.6401, 0.6399], ["S", "18f", 0.0189, 0.6421, 0.0777], ["S", "18f", 0.0203, 0.6492, 0.199]], "relaxed_in": "r²SCAN", "starting_structure": "a measured one from the Crystallography Open Database"}, "ground_state": {"method": "r²SCAN", "program": "dft", "energy_above_hull_meV_per_atom": 8, "band_gap_eV": 0.0, "band_gap_with_spin_orbit_eV": 0.0, "magnetic_order": "ferromagnetic", "kind_of_order_is_decided_in_this_method": false}, "notes_on_the_results": {"notes": ["It isn't counted as a half-metal in HSE06: the majority spin has a gap of 0.09 eV, but the Fermi level lies at or beyond its upper edge.", "The remaining notes are on the crystal's structure and ground state.", "The magnetic order is undecided, since the lowest states are too close to rank with confidence. DFT often gives a metal weak moments that the real one lacks, so this one's may not be real.", "The ground state's Fermi level lies about 0.4 eV below a gap of about 1.0 eV, with 6 holes between them for every 44 atoms."]}, "run_times": {"this_property": ["HSE06 single point with band energies, 2 runs (44 atoms, 2×2×2 k-mesh, bands at 4 k-points, spin-polarised): 2.9 to 10 min each on 32 vCPUs (Intel Xeon).", "PBEsol+U single point, 2 runs (44 atoms, 4 k-points, spin-polarised): 34 to 35 s each on 4 vCPUs (Intel Xeon).", "PBEsol+U search for the lowest filling of the orbitals (44 atoms, 4 k-points, spin-polarised, light settings): 14 min on 16 vCPUs (Intel Xeon).", "PBEsol+U single point, with its SCF unconverged, 4 runs (44 atoms, 4 k-points, spin-polarised): 8.7 to 18 min each on 4 vCPUs (Intel Xeon), summing to 54 min.", "PBEsol+U single point, 2 runs (44 atoms, 4 k-points, spin-polarised): 5.4 to 13 min each on 16 vCPUs.", "Together these used 19 vCPU-hours."]}}